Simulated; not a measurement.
{"formula": "CsNaHfSe3", "space_group": "Cmcm", "property": "band gap", "method": {"name": "HSE06, without phonons or spin–orbit coupling, but for the values that name the coupling", "program": "dft", "known_error": "In our tests on 150 semiconductors to which it gave 1 to 4 eV, HSE06 missed the measured gap by 0.3 eV on average, and was up to about 1 eV too narrow in ionic ones."}, "notes": ["The change that spin–orbit coupling makes to the gap is from HSE06 made self-consistent with it.", "Coordinates of k are in the reciprocal axes of the conventional cell."], "structure": {"cell": {"a": 7.585, "b": 13.81, "c": 7.281}, "sites": [["Cs", "4c", 0, 0.24, 0.25], ["Na", "4c", 0, 0.9299, 0.25], ["Hf", "4c", 0, 0.5523, 0.25], ["Se", "4c", 0, 0.7288, 0.25], ["Se", "8e", 0.2666, 0, 0]], "relaxed_in": "r²SCAN+rVV10", "starting_structure": "a calculated one from the Alexandria database"}, "values": {"band_gap_eV": 2.45, "gap_type": "indirect, but nearly direct", "valence_top_at": "zone-boundary point k = (0, 1, 0)", "conduction_bottom_at": "Γ", "least_direct_gap_eV": 2.48, "least_direct_gap_at": "zone-boundary point k = (0, 1, 0)", "band_gap_with_spin_orbit_eV": 2.43, "least_direct_gap_with_spin_orbit_eV": 2.46}, "ground_state": {"method": "r²SCAN+rVV10", "program": "dft", "energy_above_hull_meV_per_atom": 43, "band_gap_eV": 1.95, "band_gap_with_spin_orbit_eV": 1.94, "magnetic_order": "none"}, "run_times": {"this_property": ["HSE06 single point with band energies, 2 runs (12 atoms): 23 s (3×3×3 k-mesh, bands at 1 k-point) and 34 s (36 k-points, bands at 3 k-points) on 16 vCPUs.", "HSE06+SOC single point with band energies (12 atoms, 3×3×3 k-mesh, bands at 1 k-point): 1.8 min on 32 vCPUs (Intel Xeon).", "Together these used 72 vCPU-minutes."]}}